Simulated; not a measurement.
{"material": "amorphous SiO₂/largely crystalline HfO₂ with an oxide layer of 75% Y and 25% Nb", "family": "dipole layers between amorphous silica and largely crystalline hafnia", "design": {"dopant": "Nb", "codopant": "Y", "share": 75}, "added_cations_1e14_per_cm2": {"Nb": 1.81, "Y": 5.44}, "method": "Learned potentials made this structure. NEP89 quenched the two films, and PET-MAD relaxed them, and then, with every mass set to 25 u, melted the middle of the stack at 5000 K, held it at 3200 K for 4.5 ps, cooled it to 1400 K in 9 ps and then to 100 K, and relaxed it. r²SCAN at 500 eV (PAW, Γ point, dipole correction) then relaxed it for up to 12 steps, towards 0.12 eV/Å. Atoms tagged 0 stayed where the potentials put them, and those tagged 2 moved as one body. The undoped stacks' and crystalline oxides' values were calculated beforehand in the DFT code, with the same PAW files. A threshold shift is the vacuum step of a blank, which is the same stack with a layer of HfO₂, less this stack's.", "check_against_measurements": "This method missed its check: for six elements, differences between mean shifts were 0.32 V off, where 0.25 was allowed and predicting no change gives 0.44. That supports a large change's direction, and not its size. The other quantities are unchecked. No measured shift was compared for Nb. Measured with Y alone, in other stacks: −0.14 V for 0.1 nm of its oxide, and −0.22 V for 0.7 nm (Zheng et al., IEEE Transactions on Electron Devices, 2022).", "limits": "There is no silicon channel, gate metal or fixed charge, and the layer was put at the interface by hand. The potentials have no explicit long-range electrostatics. PET-MAD's energies favour large dipoles more than r²SCAN's do, so it probably exaggerates differences between layers. The slab's free faces can set its gap. The melt's height is fixed by an assumed volume for each oxide, which the added thickness mostly repeats.", "note": "This is one small glass. Its step scatters from glass to glass by 0.6 to 1.2 V, depending on the layer, so only the mean of many is a prediction. A state's shares are as the DFT code divides it among the atoms, and another division would give other shares.", "zero_of_the_shifts": "The blank only adds HfO₂ to HfO₂, which should shift nothing, yet its vacuum step lies 0.26 ± 0.05 V from that of the stack with no layer, for an unknown cause. So the zero of these shifts is unsure by about that much, and those from the blank were mostly more negative than the measured ones.", "threshold_shift_of_all_cells_V": {"mean": -0.374, "standard_error": 0.071, "cells": 128, "mean_from_the_stack_with_no_layer": -0.109}, "r2SCAN": {"vacuum_step_hafnia_less_silica_eV": -0.811, "slab_gap_eV": 3.527, "highest_filled_state_shares": {"O": 0.95, "Si": 0.0, "Hf": 0.05, "Nb": 0.0, "Y": 0.0}, "lowest_empty_state_shares": {"O": 0.3, "Si": 0.01, "Hf": 0.06, "Nb": 0.61, "Y": 0.01}, "threshold_shift_V": -0.555, "largest_force_left_eV_per_angstrom": 0.354, "dopants": {"Nb": {"effective_coordination_number": 4.24, "oxygen_bond_angstrom": 1.898, "share_of_its_oxygens_on_Si": 0.33, "share_of_its_oxygens_on_Hf": 0.44}, "Y": {"effective_coordination_number": 5.34, "oxygen_bond_angstrom": 2.255, "share_of_its_oxygens_on_Si": 0.56, "share_of_its_oxygens_on_Hf": 0.44}}, "Si_O_Si_bridges": 40, "oxygens_on_one_Si": 16, "O_O_bonds": 0}, "structure_from_the_learned_potentials": {"cell_angstrom": [10.5, 10.5, 29.0], "elements": "O O O O O Si Si O Si Si Si Si O O O O O O Si O O O Si O Si Si O Si Si O O O O O O Si O O O O Si O O O O Si Si Si O O O Si Si Si O O O O O O O Si O O O Si O O Si Si O O Hf O O O Hf Hf O O O O Hf O O Hf O O Hf O Hf O O O Hf O O O O O Hf Hf O O O O O O O Hf O O O O O O O Hf Hf Hf Hf O O O O O Hf O O Hf Hf O O Hf Hf O O Hf Hf O Hf Hf O O Nb O Y O O O O Y O O O O O O Y Y O Y Y O O Nb", "tags": "0001110111010010110000111011001110100011000101001010110000100111100011111221121121211121112222111222211222222112111211222111222222121121121112211111111111111111111111", "positions_angstrom": [[0.65, 7.372, 8.461], [7.923, 1.244, 8.69], [8.606, 9.774, 5.677], [1.606, 6.321, 11.114], [5.43, 2.144, 11.509], [7.619, 7.093, 9.848], [7.054, 9.508, 6.12], [8.982, 7.961, 9.974], [8.404, 2.77, 9.021], [6.97, 5.605, 12.287], [3.577, 5.791, 7.052], [1.175, 7.473, 15.762], [9.646, 9.429, 7.985], [1.666, 3.479, 5.125], [5.007, 6.348, 18.394], [0.365, 2.667, 7.223], [1.314, 4.642, 15.147], [6.312, 7.881, 10.48], [6.63, 6.561, 6.855], [2.725, 1.775, 6.746], [2.504, 6.864, 6.453], [7.392, 6.573, 8.3], [5.066, 2.6, 15.767], [1.118, 0.797, 11.538], [7.0, 2.72, 11.619], [6.426, 0.661, 8.427], [5.73, 0.307, 9.806], [1.905, 0.848, 13.117], [10.016, 9.482, 6.416], [9.395, 3.806, 5.352], [3.132, 4.345, 10.778], [9.774, 2.798, 9.852], [2.783, 10.026, 13.437], [0.58, 0.2, 6.234], [8.358, 4.829, 15.893], [1.262, 1.297, 7.236], [8.175, 3.65, 7.665], [7.003, 2.709, 5.426], [7.272, 3.254, 10.135], [3.884, 6.978, 10.108], [0.353, 3.848, 6.076], [1.536, 0.612, 8.665], [5.041, 6.431, 7.144], [3.332, 0.246, 10.55], [3.737, 4.37, 6.306], [4.312, 9.405, 13.402], [5.783, 1.675, 5.735], [3.136, 2.977, 5.741], [7.854, 5.893, 10.963], [4.432, 2.27, 5.008], [4.634, 3.698, 14.644], [7.929, 3.869, 6.079], [2.816, 5.736, 10.08], [1.74, 0.089, 10.182], [6.676, 9.743, 7.692], [6.801, 7.912, 5.95], [5.627, 1.62, 7.37], [6.175, 0.134, 5.293], [7.395, 6.383, 13.617], [0.434, 5.36, 6.693], [0.163, 8.031, 6.0], [10.276, 8.519, 9.177], [0.864, 9.22, 10.169], [6.78, 4.008, 12.635], [0.765, 8.931, 16.369], [0.928, 6.899, 6.906], [2.892, 5.455, 8.483], [7.207, 5.324, 5.968], [4.832, 0.626, 11.078], [4.96, 7.32, 11.224], [3.038, 5.423, 13.569], [4.978, 9.122, 14.794], [10.44, 4.482, 16.667], [1.469, 0.161, 21.979], [10.213, 8.266, 23.989], [6.698, 6.511, 20.375], [8.525, 0.08, 19.787], [3.216, 1.578, 22.463], [3.062, 9.352, 19.529], [10.223, 1.324, 20.414], [6.718, 0.208, 23.934], [1.991, 4.439, 17.636], [10.214, 6.826, 22.466], [2.688, 6.945, 16.25], [5.425, 0.876, 18.047], [6.689, 2.421, 18.591], [4.965, 7.941, 22.175], [3.259, 1.36, 20.199], [1.382, 0.228, 19.837], [7.139, 7.783, 16.378], [4.966, 9.414, 23.564], [8.476, 5.412, 21.98], [3.215, 0.208, 23.935], [8.462, 7.938, 22.178], [2.952, 2.737, 18.548], [1.008, 7.332, 14.113], [8.409, 1.444, 18.348], [6.712, 8.267, 23.992], [4.965, 2.692, 22.172], [6.717, 5.457, 23.935], [4.966, 4.164, 23.563], [1.396, 5.46, 19.742], [5.314, 5.744, 15.772], [10.218, 5.457, 23.939], [3.216, 5.459, 23.937], [3.216, 8.268, 23.99], [8.476, 0.161, 21.98], [1.468, 5.411, 21.98], [10.218, 0.206, 23.937], [3.404, 7.654, 18.447], [2.884, 4.11, 20.055], [8.466, 2.69, 22.177], [1.49, 7.066, 18.574], [8.364, 0.414, 15.629], [8.153, 9.207, 18.237], [1.465, 7.939, 22.179], [5.699, 1.313, 15.052], [4.945, 5.049, 19.923], [3.214, 6.829, 22.464], [6.713, 6.828, 22.466], [1.466, 9.414, 23.565], [6.987, 4.048, 19.776], [10.176, 4.508, 18.806], [2.748, 2.182, 12.913], [4.97, 0.165, 21.979], [10.217, 3.017, 23.987], [8.466, 9.412, 23.565], [6.714, 3.018, 23.988], [1.468, 2.689, 22.175], [1.468, 4.163, 23.564], [8.542, 5.289, 19.881], [3.218, 3.017, 23.989], [5.078, 8.88, 18.035], [4.956, 10.373, 19.738], [6.715, 1.58, 22.464], [10.174, 6.541, 20.383], [6.653, 1.297, 20.338], [8.469, 4.163, 23.564], [6.697, 7.793, 18.726], [8.241, 6.456, 18.334], [3.179, 4.878, 15.756], [10.217, 1.576, 22.463], [4.967, 5.414, 21.978], [10.368, 9.482, 19.515], [1.34, 5.847, 12.961], [4.244, 8.103, 12.413], [10.492, 0.602, 16.179], [0.075, 4.538, 12.708], [5.204, 10.382, 12.429], [0.607, 1.026, 14.039], [8.177, 1.974, 12.428], [7.939, 2.385, 15.047], [5.412, 5.893, 11.907], [3.318, 6.59, 20.263], [10.467, 6.537, 16.372], [6.591, 9.249, 20.152], [3.643, 2.779, 16.57], [1.506, 1.267, 18.093], [10.273, 2.563, 11.89], [4.141, 3.758, 12.53], [9.895, 2.698, 16.018], [9.953, 7.861, 18.151], [6.342, 9.986, 16.248], [6.414, 3.077, 16.606], [4.84, 3.397, 18.789], [7.042, 6.16, 15.533]]}, "structure_after_r2SCAN": {"cell_angstrom": [10.5, 10.5, 29.0], "elements": "O O O O O Si Si O Si Si Si Si O O O O O O Si O O O Si O Si Si O Si Si O O O O O O Si O O O O Si O O O O Si Si Si O O O Si Si Si O O O O O O O Si O O O Si O O Si Si O O Hf O O O Hf Hf O O O O Hf O O Hf O O Hf O Hf O O O Hf O O O O O Hf Hf O O O O O O O Hf O O O O O O O Hf Hf Hf Hf O O O O O Hf O O Hf Hf O O Hf Hf O O Hf Hf O Hf Hf O O Nb O Y O O O O Y O O O O O O Y Y O Y Y O O Nb", "tags": "0001110111010010110000111011001110100011000101001010110000100111100011111221121121211121112222111222211222222112111211222111222222121121121112211111111111111111111111", "positions_angstrom": [[0.65, 7.372, 8.461], [7.923, 1.244, 8.69], [8.606, 9.774, 5.677], [1.288, 6.337, 10.938], [5.232, 2.232, 11.387], [7.552, 7.114, 9.836], [7.054, 9.508, 6.12], [8.922, 7.975, 9.96], [8.344, 2.786, 9.027], [6.783, 5.631, 12.203], [3.577, 5.791, 7.052], [0.518, 7.762, 15.334], [9.646, 9.429, 7.985], [1.666, 3.479, 5.125], [4.014, 6.642, 18.037], [0.365, 2.667, 7.223], [0.926, 5.07, 14.797], [6.182, 7.872, 10.367], [6.63, 6.561, 6.855], [2.725, 1.775, 6.746], [2.504, 6.864, 6.453], [7.392, 6.573, 8.3], [4.523, 2.984, 15.554], [1.107, 0.956, 11.423], [6.808, 2.758, 11.51], [6.426, 0.661, 8.427], [5.72, 0.335, 9.806], [1.816, 0.919, 13.002], [10.016, 9.482, 6.416], [9.395, 3.806, 5.352], [2.862, 4.416, 10.747], [9.68, 2.816, 9.884], [2.594, 10.021, 13.219], [0.58, 0.2, 6.234], [7.861, 4.998, 15.655], [1.262, 1.297, 7.236], [8.175, 3.65, 7.665], [7.003, 2.709, 5.426], [7.125, 3.294, 10.037], [3.597, 7.118, 10.14], [0.353, 3.848, 6.076], [1.536, 0.612, 8.665], [5.041, 6.431, 7.144], [3.291, 0.2, 10.488], [3.737, 4.37, 6.306], [4.151, 9.474, 13.303], [5.783, 1.675, 5.735], [3.136, 2.977, 5.741], [7.749, 5.909, 10.936], [4.432, 2.27, 5.008], [4.385, 4.219, 14.492], [7.929, 3.869, 6.079], [2.593, 5.814, 10.041], [1.693, 0.1, 10.166], [6.676, 9.743, 7.692], [6.801, 7.912, 5.95], [5.627, 1.62, 7.37], [6.175, 0.134, 5.293], [7.052, 6.486, 13.507], [0.434, 5.36, 6.693], [0.163, 8.031, 6.0], [10.245, 8.507, 9.185], [0.79, 9.251, 10.193], [6.642, 4.028, 12.582], [0.069, 9.208, 15.924], [0.928, 6.899, 6.906], [2.892, 5.455, 8.483], [7.207, 5.324, 5.968], [4.747, 0.67, 11.023], [4.824, 7.344, 11.13], [2.744, 5.678, 13.312], [4.669, 9.314, 14.762], [9.913, 4.781, 16.256], [0.535, 0.449, 21.604], [9.28, 8.554, 23.614], [5.792, 6.774, 19.995], [7.659, 0.367, 19.418], [2.282, 1.865, 22.087], [2.096, 9.681, 19.161], [9.299, 1.582, 20.023], [5.784, 0.495, 23.559], [1.228, 4.773, 17.361], [9.28, 7.114, 22.09], [2.025, 7.336, 15.937], [4.476, 1.264, 17.756], [5.828, 2.732, 18.37], [4.031, 8.228, 21.8], [2.35, 1.676, 19.841], [0.492, 0.55, 19.439], [7.241, 8.3, 15.657], [4.032, 9.702, 23.189], [7.543, 5.7, 21.604], [2.282, 0.496, 23.56], [7.529, 8.226, 21.802], [2.17, 3.075, 18.176], [0.489, 7.563, 13.698], [7.473, 1.667, 17.96], [5.778, 8.554, 23.617], [4.031, 2.98, 21.797], [5.783, 5.744, 23.559], [4.032, 4.451, 23.188], [0.485, 5.789, 19.356], [4.92, 6.394, 15.622], [9.285, 5.745, 23.564], [2.282, 5.746, 23.562], [2.283, 8.556, 23.615], [7.543, 0.448, 21.604], [0.534, 5.698, 21.605], [9.284, 0.494, 23.562], [2.434, 7.989, 18.071], [2.009, 4.415, 19.716], [7.532, 2.977, 21.802], [0.519, 7.395, 18.173], [7.912, 0.802, 15.343], [7.125, 9.469, 17.911], [0.531, 8.227, 21.804], [5.19, 1.704, 14.852], [3.992, 5.377, 19.588], [2.28, 7.116, 22.089], [5.779, 7.115, 22.09], [0.532, 9.701, 23.19], [6.174, 4.332, 19.521], [9.293, 4.871, 18.356], [2.753, 2.193, 12.984], [4.037, 0.452, 21.604], [9.284, 3.304, 23.611], [7.532, 9.7, 23.189], [5.78, 3.306, 23.613], [0.535, 2.977, 21.8], [0.534, 4.45, 23.189], [7.643, 5.644, 19.423], [2.284, 3.305, 23.614], [4.153, 9.196, 17.749], [4.013, 10.688, 19.382], [5.781, 1.867, 22.088], [9.222, 6.848, 19.992], [5.774, 1.528, 20.004], [7.535, 4.45, 23.189], [5.674, 8.109, 18.476], [7.175, 6.733, 17.756], [2.834, 5.375, 15.41], [9.283, 1.864, 22.088], [4.033, 5.701, 21.603], [9.493, 9.884, 18.803], [0.932, 5.932, 12.8], [4.297, 8.123, 12.416], [10.033, 0.925, 15.805], [-0.287, 4.589, 12.502], [5.091, 10.467, 12.4], [0.435, 1.165, 13.795], [7.922, 1.94, 12.306], [7.401, 2.822, 14.87], [5.246, 5.844, 11.673], [2.356, 6.912, 19.89], [9.796, 6.809, 15.886], [5.605, 9.495, 19.89], [3.021, 3.255, 16.19], [0.734, 1.608, 17.702], [10.026, 2.52, 11.957], [3.94, 3.866, 12.413], [9.52, 3.023, 15.448], [8.978, 8.235, 17.466], [6.015, 10.386, 16.014], [5.811, 3.463, 16.455], [4.021, 3.745, 18.488], [6.716, 6.552, 15.444]]}, "run_times": ["melt and quench of 2 cells with the learned potential PET-MAD, 64 runs (166 atoms): 2,129 to 5,341 s each on 4 vCPUs (AMD EPYC, Intel Xeon).", "r²SCAN relaxation, 128 runs (166 atoms): 112 to 781 s each on 16 vCPUs (AMD EPYC, Intel Xeon).", "HSE06 single point, 4 runs (166 atoms): 390 to 720 s each on 16 vCPUs (AMD EPYC, Intel Xeon)."]}